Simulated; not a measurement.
{"formula": "SrSi2O5", "space_group": "Cmce", "property": "relaxed structure and formation energy", "method": {"name": "r²SCAN", "program": "dft", "known_error": "On oxides and halides in our tests, it missed measured formation enthalpies by 0.07 eV per atom and volumes by 1% on average. Its competing phases and elements may have used one too. Put on one zero, their energies agreed within 0.13 meV per atom in nine of ten, but about one magnetic run in fifty ended in another state."}, "notes": ["A learned potential took the relaxation's first steps, and DFT finished it. No distortion of lower symmetry was looked for, except any that an order of spins or orbitals brings, so the crystal may be unstable against one.", "The hull is built from a list of measured and predicted phases of these elements, in the same method. Most of those were relaxed by a learned potential and then loosely by DFT, which in a few left the potential's cell as it was.", "A label such as Si1 counts that element's sites, in the structure's order.", "The formation energy is relative to fcc Sr (ferromagnetic in r²SCAN, unlike the real metal; the moments lower that metal by about 8 meV per Sr atom), diamond Si and O₂ molecules.", "The gap in r²SCAN is typically 20 to 30% too narrow, by our tests."], "caution": "Some of these results are doubtful; see the notes after them.", "structure": {"cell": {"a": 5.242, "b": 9.29, "c": 13.467}, "sites": [["Sr", "8f", 0, 0.1591, 0.0836], ["Si", "8f", 0, 0.008, 0.6381], ["Si", "8f", 0, 0.1764, 0.8172], ["O", "8e", 0.25, 0.2515, 0.25], ["O", "8f", 0, 0.0144, 0.7569], ["O", "8f", 0, 0.1626, 0.3977], ["O", "16g", 0.2455, 0.0924, 0.9066]], "relaxed_in": "r²SCAN", "before_relaxation": {"source": "a measured one from the Crystallography Open Database", "space_group": "Cmce", "cell": {"a": 5.239, "b": 9.28, "c": 13.441}, "sites": [["Sr", "8f", 0, 0.1596, 0.0827], ["Si", "8f", 0, 0.0058, 0.6377], ["Si", "8f", 0, 0.1753, 0.8179], ["O", "8e", 0.25, 0.2573, 0.25], ["O", "8f", 0, 0.0148, 0.752], ["O", "8f", 0, 0.168, 0.3971], ["O", "16g", 0.2483, 0.0896, 0.9035]]}}, "values": {"formation_energy_eV_per_atom": -3.06, "energy_above_hull_meV_per_atom": 117, "cohesive_energy_eV_per_atom": 6.23, "band_gap_eV": 5.2, "gap_is_direct": true, "least_direct_gap_eV": 5.2, "density_g_per_cm3": 4.53, "volume_Å3_per_atom": 10.25, "magnetic_order": "none", "dimensions_of_bonding": 3, "is_polar": false, "nearest_neighbours_Å": {"Si–O": 1.6, "Sr–O": 2.63}, "neighbours": {"Sr": "12 O at 2.63 to 3.00 Å [SrO₁₂ cuboctahedron]", "Si1": "4 O (1 at 1.60 and 3 at 1.66 Å) [SiO₄ tetrahedron]", "Si2": "6 O at 1.71 to 1.93 Å [SiO₆ octahedron, uneven bonds, angles 84 to 99°]", "O1": "2 Si at 1.73 Å (134° apart) and 2 Sr at 2.73 Å", "O2": "2 Si at 1.60 and 1.71 Å (120° apart) and 1 Sr at 2.69 Å", "O3": "2 Si at 1.66 and 1.85 Å (127° apart) and 3 Sr (2 at 2.63 and 1 at 3.00 Å)", "O4": "2 Si at 1.66 and 1.93 Å (120° apart) and 3 Sr (2 at 2.67 and 1 at 2.78 Å)"}, "shortest_distances_of_other_pairs_Å": {"Si–Si": 2.88, "Sr–Si": 3.13, "Sr–Sr": 3.72}, "lowest_mixture_of_other_formulas": [{"formula": "SrSiO3", "space_group": "C2/c", "share_of_atoms": 0.625, "formation_energy_eV_per_atom": -3.271, "structure_is_from": "the Materials Project"}, {"formula": "SiO2", "space_group": "P3_221", "share_of_atoms": 0.375, "formation_energy_eV_per_atom": -3.021, "structure_is_from": "the Materials Project"}], "energy_above_that_mixture_meV_per_atom": 117}, "measured": ["The calculation began from the structure of COD 9007372 (doi:10.1007/s00269-005-0467-6)."], "notes_on_the_results": {"notes": ["Through its 12 O, Sr shares faces with 3 Sr and 4 Si, edges with 4 Si, and corners with 8 Sr and 4 Si. Through its 4 O, Si1 shares edges with 3 Sr, and corners with 4 Sr and 4 Si (Si–O–Si 120 to 127°). Through its 6 O, Si2 shares faces with 4 Sr, an edge with 1 Sr, and corners with 6 Si (Si–O–Si 120 to 134°).", "Learned potentials relaxed some other structures of this formula and put them higher, and DFT didn't calculate them, so one may still be lower. The nearest is in space group C2/c, and is estimated to lie about 10 meV per atom higher.", "The relaxed crystal is itself among the listed phases, one from the Materials Project, and the Materials Project or the COD lists a sample in its space group.", "No moments survive from a start with parallel spins.", "The band gap is direct, at Γ."]}, "run_times": {"relaxation_and_ground_state": ["The learned potential PET-MAD, first guess at the structure, which DFT may not use (32 atoms): 18 s on 4 vCPUs (AMD EPYC).", "r²SCAN single point (32 atoms, 30 k-points, spin-polarised): 19 s on 4 vCPUs (AMD EPYC).", "r²SCAN single point (32 atoms, 147 k-points): 10 s on 16 vCPUs (AMD EPYC).", "r²SCAN relaxation (32 atoms, 30 k-points, 7 steps): 11 s on 16 vCPUs (AMD EPYC).", "r²SCAN single point with band energies (32 atoms, 30 k-points, bands at 62 k-points): 12 s on 16 vCPUs (AMD EPYC).", "r²SCAN single point with band energies (32 atoms, 30 k-points, bands at 5 k-points): 13 s on 4 vCPUs (AMD EPYC).", "Together these used 12 vCPU-minutes."]}}